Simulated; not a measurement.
{"step": "CH4* → CH3* + H*", "covered_by": "CH3*, 8 in the cell, or 6.5 a nm²", "face": "tetragonal MoSi₂(112)", "about": "Part of a network of reactions for the thermal atomic layer deposition of MoSi2 on itself. The slab was cut from the crystal at rev-vdW-DF2's lattice (a = 3.215, c = 7.867 Å), and is 8.3 Å thick, with its lowest 57% of atoms held and Si outermost. In rev-vdW-DF2 it had the lowest surface energy of 19 endings of 9 low-index faces that aren't polar, each in its smallest cell, at chemical potentials midway between those of the film's equilibria with its two neighbouring solids. In rev-vdW-DF2's tests of this slab with Cl, CO and an adatom, a finer k-mesh than the energies' moved an energy of adsorption by up to 0.02 eV (1.8%), a wider cell (where the site was the same) by 0.03 eV (2.3%), and more held layers by 0.09 eV (7.4%), where the percentages are of those energies' mean size. Its outer atoms shift off their symmetric places, in patterns that lie within 0.02 eV a cell of one another. The film is taken to be this form of the crystal, though it may grow in another, or be amorphous.", "method": "Plane-wave PAW DFT in our DFT code. rev-vdW-DF2 made the structures and vibrations, from starts that learned potentials proposed, and r²SCAN+rVV10, optB88-vdW and RPBE are single points on those structures. optB88-vdW is close kin to rev-vdW-DF2, so their agreement shows little. RPBE has no dispersion, so it binds large fragments too weakly, to the slab and to each other. A star marks what is adsorbed. Energies are electronic, with no zero-point energy unless they say so. PET-MAD ran with D3 dispersion. The slab is Mo24Si60, with its lowest 48 atoms held, in a cell of 1.24 nm² by 25 Å, with a dipole correction. Its k-mesh is 2×2 shifted for structures and 3×3 for energies, which are extrapolated from a Gaussian smearing of 0.2 eV. Each energy had a search for lower electronic states. rev-vdW-DF2's also tested for a magnet, and the other methods have spin only where it found one. In a bond or a structure the slab's atoms are marked (s) and the layer's (l), and z is from the slab's highest atom under the layer alone. Atoms count as bonded within 1.22 times the sum of their covalent radii plus 0.1 Å, and hollows of different stacking aren't told apart. Wavenumbers are with the slab held still, so by the reduced mass the stretch of a bond to one of its atoms is too low, by up to about half where that atom is much the lighter. The layer is held still too, so the stretch of a heavy atom's bond to one of its light atoms can be several times too low. The layer's copies are spectators, and whatever the equation names is added to them. Every structure has that same count, which stay whole on the slab but are arranged anew, and its energy is taken against the layer alone, as its own search arranged it, which needn't be the lowest way. What is added can squeeze the spectators into the rest of a small cell, which can cost more than on a wide face at this coverage. Only a metal atom that is added, bare or in a complex, may bond to spectators, and not if one of its ligands is their like. Any other bond to one counts as another species, and so as another step. Whether such a layer would form, or last at a process's temperature, isn't tested here. Each reactant and product is at its lowest found, in a cell of its own with the whole layer.", "the_layer_alone_in_rev-vdW-DF2": {"copies_by_their_bonds": {"C to 1 Si": 7, "C to 1 Mo and 1 Si; H to 1 Mo": 1}, "it_rebuilds_the_face": "It moves atoms of the slab by up to about 1.2 Å."}, "search": "The learned potential PET-MAD began 18 scans and 40 guesses with the bonds half made, tried tops in 112 further arrangements of the spectators, and refined the lowest. DFT tried 3 of its lowest paths, and a lower one may exist. Moves between sites, of the spectators too, are taken to be faster than the step.", "known_errors": ["Against 15 barriers of small molecules on Ru, Rh, Ir and NiAl, derived from measurements (three are those of functionals that match molecular beams, one of them RPBE), the mean absolute error was 0.41 eV (46% of the mean size) in rev-vdW-DF2, 0.50 (55%) in r²SCAN+rVV10, 0.35 (39%) in optB88-vdW and 0.16 (18%) in RPBE. On average rev-vdW-DF2 put the 7 from the gas 0.56 eV (77%) too low, the 5 splittings on the surface 0.29 eV (31%) too low and the 3 recombinations 0.28 eV (22%) too high. In rev-vdW-DF2, 29 differences between them of over 0.2 eV (0.87 on average) were 58% off, and 86% had the right sign. So rev-vdW-DF2 missed our pass mark (0.2 eV and 25%, with differences under 50% off and 85% right in sign). RPBE met it. Trends between faces are barely tested. No measured case had a halogen, a precursor or a large ligand, or was on Mo or a silicide.", "That check is of clean faces. Among spectators only two values were checked, water's binding among O on Ru and CO's barrier to burning among O on Rh (with 0.44 of a layer, against the measured 0.5), and the mean absolute error was 0.18 eV (20% of the mean size) in rev-vdW-DF2, 0.33 (37%) in r²SCAN+rVV10, 0.18 (21%) in optB88-vdW and 0.27 (30%) in RPBE. These are too few for a pass.", "A lower arrangement may exist. A fragment that is no step's reactant has seldom had such a start.", "Of 161 random states and tops on covered faces, a search twice as long from another seed found one lower by over 0.1 eV for 29 (18%), by 1.12 eV at most, and only a higher one for 25. It found one for 1 of the 2 that had none.", "In 14 random cases with no spin in the narrower cells, VASP's r²SCAN+rVV10 gave the saddles' heights over their two ends within 0.008 eV of this program's on average (1.0% of their mean size), and 0.04 eV at worst."], "outcome": "The top is a saddle that was converged on DFT's forces, with a negative curvature along its mode. DFT relaxations from its two sides gave the structures before and after it. Those could stop at 0.05 eV/Å, so either may be a shelf and no true minimum.", "top_above_the_reactants_eV": {"covered": {"rev-vdW-DF2": 2.05, "r²SCAN+rVV10": 2.12, "optB88-vdW": 2.12, "RPBE": 2.56, "range": "0.51 eV, 23% of their mean size (0.07 eV without RPBE)"}, "clean": {"rev-vdW-DF2": 1.44, "r²SCAN+rVV10": 1.42, "optB88-vdW": 1.55, "RPBE": 1.59}}, "top_above_the_free_molecule_eV": {"covered": {"rev-vdW-DF2": 1.92, "r²SCAN+rVV10": 1.98, "optB88-vdW": 1.93, "RPBE": 2.7, "range": "0.78 eV, 37% of their mean size (0.06 eV without RPBE)", "signs": "agree"}, "clean": {"rev-vdW-DF2": 1.3, "r²SCAN+rVV10": 1.27, "optB88-vdW": 1.37, "RPBE": 1.66}}, "top_above_the_products_eV": {"covered": {"rev-vdW-DF2": 1.27, "RPBE": 1.16}, "clean": {"rev-vdW-DF2": 2.2, "r²SCAN+rVV10": 2.35, "optB88-vdW": 2.31, "RPBE": 2.24}}, "reaction_energy_eV": {"covered": {"RPBE": 1.4, "signs": "agree"}, "clean": {"rev-vdW-DF2": -0.76, "r²SCAN+rVV10": -0.94, "optB88-vdW": -0.76, "RPBE": -0.65}}, "rise_of_the_top_from_the_clean_face_eV": {"rev-vdW-DF2": 0.62, "r²SCAN+rVV10": 0.71, "optB88-vdW": 0.56, "RPBE": 1.05, "range": "0.49 eV, 67% of their mean size (0.15 eV without RPBE)", "signs": "agree"}, "rates": {"about": "By transition-state theory, at kT/h over the highest in free energy of the top and the two sides, with no tunnelling, diffusion or count of equivalent paths. Where two fragments meet, a constant is per site, and is to be multiplied by both coverages. The adsorbate's atoms vibrate harmonically on a rigid slab, with imaginary modes and those under 50 cm⁻¹ raised to that, which understates the entropy of what is loosely bound. They leave out the layer's own vibrations and the entropy of its arrangements.", "°C": [200, 300, 400], "forward": {"rev-vdW-DF2_zero_point_change_to_the_top_eV": -0.13, "rev-vdW-DF2_prefactor_over_the_top_at_300_°C_per_s": "3.5e+10", "log10_rate_constant_per_s": {"rev-vdW-DF2": [-9.9, -6.4, -3.9], "r²SCAN+rVV10": [-10.6, -6.9, -4.3], "optB88-vdW": [-10.6, -6.9, -4.3], "RPBE": [-15.3, -10.8, -7.7], "range": [5.4, 4.4, 3.8], "range_without_RPBE": [0.7, 0.5, 0.4]}}, "backward": {"rev-vdW-DF2_zero_point_change_to_the_top_eV": -0.03, "rev-vdW-DF2_prefactor_over_the_top_at_300_°C_per_s": "3.0e+12", "log10_rate_constant_per_s": {"rev-vdW-DF2": [-0.7, 1.6, 3.3], "r²SCAN+rVV10": [-1.3, 1.1, 2.8], "optB88-vdW": [-1.4, 1.1, 2.8], "RPBE": [0.4, 2.5, 4.0], "range": [1.8, 1.4, 1.2], "range_without_RPBE": [0.7, 0.5, 0.5]}}, "from_the_gas": {"about": "Of an ideal gas that is trapped at every collision, and then either leaves or takes this step, on 15 sites a nm². It assumes a free way to where the path begins, which may be a ready hole in the layer, so the real chance may be orders of magnitude lower.", "collisions_per_site_and_s_at_10_Pa": [20000.0, 18000.0, 17000.0], "log10_chance_per_collision_if_the_way_in_is_free": {"rev-vdW-DF2": [-22.2, -18.7, -16.2], "r²SCAN+rVV10": [-22.8, -19.2, -16.6], "optB88-vdW": [-22.2, -18.7, -16.2], "RPBE": [-30.5, -25.5, -22.0], "range": [8.3, 6.8, 5.8], "range_without_RPBE": [0.6, 0.5, 0.4]}}}, "in_rev-vdW-DF2": {"apart": {"CH4*": "it lies clear of the slab", "CH3*": "C to 1 Si", "H*": "H to 1 Mo"}, "along_the_path": {"before": {"eV_against_the_top_on_the_structures_mesh": -2.04, "parting_C1–H4_Å": 1.1, "bonded": "it lies clear of the slab"}, "top": {"eV_against_the_top_on_the_structures_mesh": 0.0, "parting_C1–H4_Å": 1.52, "bonded": "C to 1 Si; H to 1 Si"}, "after": {"eV_against_the_top_on_the_structures_mesh": -1.23, "parting_C1–H4_Å": 2.51, "bonded": "C to 1 Si; H to 1 Mo and 1 Si"}}, "at_the_top": {"bonds_to_the_slab_Å": {"C1–Si(s)": [2.32], "H4–Si(s)": [1.69]}, "own_bonds_Å": {"C1–H2": 1.1, "C1–H3": 1.09, "C1–H5": 1.1}, "bader_charge_e": -0.49, "bader_charges_e": {"C1": -0.3, "H2": 0.01, "H3": 0.01, "H4": -0.21, "H5": 0.0}, "work_function_eV": {"the_layer_alone": 4.03, "with_it": 4.03}, "wavenumbers_cm-1": "1342i 192 201 294 312 463 723 880 1085 1385 1391 1487 2937 3016 3081", "to_the_nearest_spectators_Å": ["H3–H(l) 2.05", "H3–H(l) 2.16", "H2–H(l) 2.21"], "structure_Å": "C1 0.00 0.00 1.48; H2 -0.27 1.00 1.85; H3 -0.89 -0.64 1.45; H4 0.71 -0.64 0.30; H5 0.77 -0.42 2.14; Si(s) 0.44 0.70 -0.69; H(l) -2.71 -0.09 2.22; H(l) -0.41 -2.57 2.31; H(l) -1.64 1.95 0.40"}}, "notes": ["In RPBE the reactant lies above the free molecule at this structure, so barriers and rates from that state mean little there."], "doubts": ["Some of these results are doubtful; see the notes after them."], "notes_on_the_results": {"doubts": ["CH4*, with the layer, moves an atom of the slab by about 1.34 Å, so it doesn't simply lie on the face as that was cut.", "CH3*, with the layer, moves an atom of the slab by about 0.78 Å, so it doesn't simply lie on the face as that was cut.", "H*, with the layer, moves an atom of the slab by about 1.35 Å, so it doesn't simply lie on the face as that was cut.", "In rev-vdW-DF2 2 of 5 starts of H* didn't stay as they were. The lowest of those moved an atom of the surface by 1.9 Å, 0.02 eV below the given state, which may be short-lived.", "The top, with the layer, moves an atom of the slab by about 1.5 Å, so it doesn't simply lie on the face as that was cut."]}, "run_times": ["a search for a fragment's layers with the learned potential PET-MAD (156 atoms): 6,639 s on 16 vCPUs (AMD EPYC).", "anneals by molecular dynamics, and relaxations with a learned potential, and not DFT (116 atoms): 93 s on one shared H100.", "relaxations with a learned potential, and not DFT (116 atoms): 1 s on one shared H100.", "rev-vdW-DF2 relaxation of a slab in our DFT code, 5 runs (116 atoms): 94 to 281 s each on 16 vCPUs (AMD EPYC).", "rev-vdW-DF2 single point on a slab in our DFT code, with a search for lower electronic states, 3 runs (116 to 121 atoms): 53 to 306 s each on 16 vCPUs (AMD EPYC, Intel Xeon).", "a search for a fragment's poses with the learned potential PET-MAD (89 atoms): 218 s on 16 vCPUs (AMD EPYC).", "a search for a step's saddles with the learned potential PET-MAD, 2 runs (89 to 121 atoms): 1,606 to 1,777 s each on 16 vCPUs (AMD EPYC, Intel Xeon).", "a search for a fragment's poses among spectators with the learned potential PET-MAD (121 atoms): 1,033 s on 16 vCPUs (AMD EPYC).", "rev-vdW-DF2 search for a saddle and its ends in our DFT code, with the learned potential PET-MAD choosing the steps (121 atoms): 788 s on 16 vCPUs (AMD EPYC).", "r²SCAN+rVV10 single point on a slab in our DFT code, with a search for lower electronic states, 2 runs (116 to 121 atoms): 146 to 342 s each on 16 vCPUs (AMD EPYC, Intel Xeon).", "optB88-vdW single point on a slab in our DFT code, with a search for lower electronic states, 2 runs (116 to 121 atoms): 69 to 86 s each on 16 vCPUs (AMD EPYC, Intel Xeon).", "RPBE single point on a slab in our DFT code, with a search for lower electronic states, 2 runs (116 to 121 atoms): 39 to 82 s each on 16 vCPUs (AMD EPYC, Intel Xeon).", "rev-vdW-DF2 force constants of an adsorbate by finite differences in our DFT code (121 atoms): 795 s on 16 vCPUs (Intel Xeon)."]}